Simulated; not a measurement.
{"formula": "Mg(BF4)2", "space_group": "C2/m", "property": "lattice thermal conductivity", "of": {"temperature_K": 300}, "method": {"name": "the phonons' Boltzmann equation with three-phonon, four-phonon and isotope scattering, and wave-like tunnelling between branches, on forces from r²SCAN+rVV10", "program": "The DFT code, phono3py 4.13 and FourPhonon 1.3, with our own scripts for the force constants", "known_error": "In our tests near 300 K, some in PBEsol, crystals that were too anharmonic for this method or had imaginary modes came out at 0.3 to 4 times the measured value."}, "notes": ["The crystal is taken as perfectly ordered, and any mixing of its elements on one kind of site, as in a solid solution, would usually lower the conductivity, and greatly if their masses differ widely.", "An element's sites are numbered in the order in which the structure lists them.", "Wavevectors q are in the reciprocal axes of the conventional cell.", "The remaining notes are on the crystal's structure and ground state.", "The gap of a halide in r²SCAN+rVV10 is typically 25 to 35% too narrow, by our tests."], "caution": "Some of these results are doubtful; see the notes after them.", "structure": {"cell": {"a": 9.257, "b": 5.852, "c": 4.64, "beta": 100.54}, "sites": [["Mg", "2a", 0, 0, 0], ["B", "4i", 0.1965, 0, 0.6639], ["F", "4i", 0.1537, 0, 0.3534], ["F", "4i", 0.3435, 0, 0.7425], ["F", "8j", 0.1273, 0.1894, 0.7775]], "relaxed_in": "r²SCAN+rVV10", "starting_structure": "a calculated one from the Alexandria database"}, "values": {"conductivity_W_per_m_K": null}, "ground_state": {"method": "r²SCAN+rVV10", "program": "dft", "energy_above_hull_meV_per_atom": 62, "magnetic_order": "none"}, "notes_on_the_results": {"notes": ["The conductivity isn't settled, since the calculation gives its phonons a mean width of 9.8% of their frequencies, which is too wide for the method, whose limit is 8%. That width may be the method's error, since the crystal has stiff bonds, with phonons up to 1344 cm⁻¹, and where such bonds swing, as in a molecular ion, this method can overstate four-phonon scattering. Without four-phonon scattering, whose calculated rates are unsure once they are so high, the mean width would be 4.6%. The fitted force constants give no imaginary phonon.", "Much of the heat would pass by tunnelling between modes, which this method overestimates in a crystal of weakly bound layers, chains or molecules. The solution itself came to 1.14 W/(m K), as a mean over directions. That and the figures below may be far off, and count as no values. In our tests, crystals that were too anharmonic mostly came out at 0.4 to 0.9 times their measured conductivities, but CuI at 4 times. The force constants were fitted to the forces in 128 randomly displaced supercells, with Born charges found by perturbation theory with r²SCAN.", "By direction, the solution came to 0.88 W/(m K) along a, 0.55 along b and 2.06 along c, and its principal values are 0.55, 0.80 and 2.06. The lowest lies along b. The lowest isn't settled, since much of it is tunnelling between modes, which this method overestimates across weakly bound layers or chains. The middle principal value, 0.80, may be too high, since 42% of it is tunnelling between modes, which this method overestimates across weakly bound chains or molecules.", "The heat capacity is 2.49 MJ/(m³ K). In displacements as large as classical thermal motion's, the cubic forces are 14% of the harmonic ones. The strongest bonds set that figure, which says little of a loosely held atom. Over all the modes, most of which carry little heat, the phonons' widths are on average 9.8% of their frequencies, and would be 4.6% without four-phonon scattering. Four-phonon collisions make 30% of the scattering of those that carry the heat.", "Half of the heat is carried by phonons below 52 cm⁻¹, and nine tenths below 381, in a spectrum that reaches 1344 and whose widest gap runs from 607 to 765. Half is carried by free paths of over 2.9 nm, in modes that hold 1.6% of the heat capacity. Half is carried by phonons that are faster than 2.4 km/s, and half by those that live longer than 1.2 ps. These medians follow whichever modes still carry the heat, so more scattering can raise them.", "By frequency, in steps of 100 cm⁻¹ from zero, the shares of the heat are 69, 9, 0, 14, 2 and 2%, with 4% above 600. By branch, counted from the lowest at each wavevector, the first 6 carry 13, 25, 25, 5, 2 and 2%, and the other 27 together 27%.", "These are the 8 modes with the largest shares of the heat on this mesh of 990 wavevectors, each with its number of equivalent wavevectors, its frequency, speed and lifetime, and their joint share: branch 3 at q = (0, 0, 1/11), ×2, 40 cm⁻¹, 5.8 km/s, 6.4 ps, 3.2%; branch 3 at q = (1/5, 0, −1/11), ×2, 43 cm⁻¹, 5.0 km/s, 7.2 ps, 2.8%; branch 3 at q = (0, 1/9, 1/11), ×4, 44 cm⁻¹, 5.3 km/s, 3.8 ps, 2.8%; branch 2 at q = (1/5, 0, 0), ×2, 20 cm⁻¹, 3.9 km/s, 8.7 ps, 2.2%; branch 3 at q = (1/5, 0, 0), ×2, 23 cm⁻¹, 3.6 km/s, 10.0 ps, 2.2%; branch 2 at q = (1/5, 1/9, 0), ×4, 24 cm⁻¹, 3.6 km/s, 6.3 ps, 2.2%; branch 3 at q = (1/5, 1/9, −1/11), ×4, 47 cm⁻¹, 4.7 km/s, 3.8 ps, 2.1%; branch 3 at q = (1/5, 1/9, 0), ×4, 29 cm⁻¹, 3.4 km/s, 5.1 ps, 1.6%. The modes nearest Γ also stand for the longer waves that the mesh misses, so their shares, and those of the lowest frequencies, depend on the mesh. The four-phonon rates are sampled at random, so the lifetime and share of a mode that is scattered mostly that way can be far off.", "It would be 40% higher without four-phonon scattering, 2% higher with one isotope of each element, and the same by relaxation times, which treat every collision as resisting the flow. Tunnelling between modes gives 29% of it, or 0.34 W/(m K), which is left out of the shares of the heat above. Our own correction for the longest sound waves, which phono3py's mesh samples poorly, gives 9% of the conductivity. In grains of 100 nm, whose walls scatter every phonon, it is 1.06 W/(m K), or 93% as much. That includes 0.34 W/(m K) of tunnelling, which was calculated again with the walls' scattering added to the modes' widths. Of the heat in those grains, tunnelling aside, half is carried below 57 cm⁻¹ and nine tenths below 385, and the lowest three branches carry 61%. Tunnelling isn't calculated again for the mean values without four-phonon scattering and with one isotope of each element, but is held at 0.34 W/(m K).", "By the fitted force constants, the lowest optical mode at Γ is 75 cm⁻¹, with 60% of its kinetic energy on F (33% on F2 and 27% on F3) and 38% on Mg; and the lowest mode of the waves that double the cell, at q = (0, 0, 1/2), is 19 cm⁻¹, with 55% of its kinetic energy on F (33% on F3 and 14% on F1) and 44% on Mg. Under 40 cm⁻¹ the fit can be off by tens of cm⁻¹, and can hide a weak instability. A mode can be low because its atoms are heavy, so these shares needn't show which atom is held most loosely.", "At 300 K its phonons are strongly damped. Heat then also shifts their frequencies, which is left out, and can change the value by a third or more. The widths and the four-phonon share may be too high, and the conductivity too low, since the crystal has stiff bonds, with phonons up to 1344 cm⁻¹, and where such bonds swing, as in a molecular ion, this method can overstate four-phonon scattering.", "In its harmonic spectrum, by frozen waves, a mode at Γ or on the zone's boundary is too soft, beside the calculation's noise, to be sure of its frequency or that it's real.", "The remaining notes are on the crystal's structure and ground state.", "The crystal lies 62 meV per atom above another structure of this formula, one built by analogy with a form of BaB₂F₈, in space group P-3m1."]}, "run_times": {"this_property": ["Drawing of randomly displaced supercells: 1 s on 4 vCPUs (AMD EPYC).", "r²SCAN+rVV10 single point, 48 runs: from 7 s (33 atoms, 9 k-points) to 14 s (44 atoms, 2×2×2 k-mesh) on 4 vCPUs (AMD EPYC), summing to 8.2 min.", "r²SCAN+rVV10 single point, 84 runs: from 4 s (55 atoms, 2×2×2 k-mesh) to 17 s (44 atoms, 9 k-points) on 16 vCPUs (AMD EPYC), summing to 11 min.", "r²SCAN DFPT permittivity and Born charges with their ground state (11 atoms, 72 k-points, further k-points of its own for the field's response): 8 s on 16 vCPUs (AMD EPYC).", "phono3py and FourPhonon, phonon Boltzmann transport with three-phonon scattering and randomly sampled four-phonon processes, after a fit of force constants to given forces (11 atoms, 990 three-phonon q-points): 6.8 min on 16 vCPUs (AMD EPYC).", "Together these used 5.4 vCPU-hours."]}}